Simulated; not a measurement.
{"formula": "NaV4O10", "space_group": "P-1", "property": "refractive index and optical absorption", "method": {"name": "r²SCAN+U by independent particles, moved to HSE06's gap, without excitons, local fields, phonons or spin–orbit coupling", "program": "dft", "known_error": "We have no test on magnets, and in our tests on 54 other crystals with direct gaps over 1.2 eV, it missed the refractive index measured below the gap by 3% on average."}, "notes": ["Those differ slightly, which adds to the error of any difference between the runs, and can by itself fail a check.", "HSE06 can hold up moments and open a false gap in a compound that is really a metal, as many with one d electron or a mixed valence are.", "The onsets share the error of HSE06's gap. In our tests on seven magnetic oxides of Ti or V, HSE06's gap was 0.9 to 2.2 eV wider than the measured one.", "Coordinates of k are in the reciprocal axes of the conventional cell.", "The remaining notes are on the crystal's structure and ground state.", "r²SCAN+U can choose the wrong magnetic order, or give one to a crystal that really has none.", "A U can give moments to a compound with one d electron that really has none, as it does the metal SrVO₃, and VO₂, whose ions really pair.", "With a U, an order of the d orbitals can distort a crystal far more than it really does."], "caution": "Some of these results are doubtful; see the notes after them.", "structure": {"cell": {"a": 6.091, "b": 7.244, "c": 9.467, "alpha": 96.73, "beta": 97.4, "gamma": 107.37}, "sites": [["Na", "2i", 0.2013, 0.2491, 0.0007], ["V", "2i", 0.0068, 0.4016, 0.6656], ["V", "2i", 0.0077, 0.9036, 0.6695], ["V", "2i", 0.4172, 0.2557, 0.6628], ["V", "2i", 0.4204, 0.7553, 0.6658], ["O", "2i", 0.019, 0.9391, 0.8415], ["O", "2i", 0.0322, 0.4257, 0.8365], ["O", "2i", 0.0573, 0.1625, 0.6159], ["O", "2i", 0.057, 0.6523, 0.6245], ["O", "2i", 0.3078, 0.688, 0.3969], ["O", "2i", 0.3181, 0.1876, 0.3996], ["O", "2i", 0.333, 0.4764, 0.628], ["O", "2i", 0.3347, 0.9824, 0.6382], ["O", "2i", 0.4819, 0.309, 0.8343], ["O", "2i", 0.4973, 0.7901, 0.8362]], "relaxed_in": "r²SCAN+U (U = 1 eV on V)", "starting_structure": "a calculated one from the Alexandria database"}, "values": {"refractive_index_at_long_wavelengths": 2.21, "electronic_permittivity": 4.91, "refractive_index_at_589_nm": 1.84, "refractive_index_at_589_nm_by_polarisation": {"along b": 0.83, "nearly perpendicular to the ab plane": 2.2, "at 18° from a": 2.5}, "birefringence_at_long_wavelengths": 0.144, "birefringence_at_589_nm": 1.667, "abbe_number": null, "onset_of_direct_absorption_at_1_per_μm_eV": 1.85, "onset_above_band_gap_eV": 0.06, "onset_of_direct_absorption_at_10_per_μm_eV": 1.9, "direct_absorption_at_589_nm_per_μm": 3.2, "efficiency_of_an_ideal_solar_cell_0.5_μm_thick_by_direct_absorption_percent": 17.0}, "ground_state": {"method": "r²SCAN+U", "program": "dft", "energy_above_hull_meV_per_atom": 15, "magnetic_order": "ferromagnetic", "kind_of_order_is_decided_in_this_method": false}, "notes_on_the_results": {"notes": ["Every transition is moved up by 1.18 eV, which makes the least direct gap 1.85 eV, as in HSE06. The band gap in HSE06 is 1.79 eV, and without a phonon or the flip of a spin nothing is absorbed between the two.", "The transition across r²SCAN+U's least direct gap, at the zone-boundary point k = (0.5, −0.5, 0), is forbidden or nearly so: its Kane energy 2|p|²/m is under 0.01 eV. No transition at that point up to 3.0 eV higher has a mean Kane energy of 1 eV. But absorption is strong just above that gap, so the transition across the least direct gap doesn't describe the edge.", "Some polarisation reaches 1 per μm at 1.85 eV, but from 2.15 to 2.50 eV none does, and only at 3.94 eV do they all. The first polarisation lies at 7° from b and the last nearly perpendicular to the ab plane, 90° apart. In between, the strongest absorption falls back to 0.00 per μm, at 2.29 eV.", "Up to 9 eV, the mean ε₂, smoothed by 0.1 eV, has peaks of 2.3 at 1.9 eV, 2.8 at 2.7 eV, 6.2 at 5.6 eV and 6.7 at 7.7 eV.", "Light of 589 nm lies above the direct gap, so the index there is the real part of a complex one, which we haven't tested and which can change fast with the wavelength. The mean index doesn't rise from 656 nm to 486, where it is 2.96 and 2.85, so it has no Abbe number.", "The mean indices, the absorption, its onsets and the efficiency are from n and k averaged over the three principal polarisations, whose permittivities are the eigenvalues of the complex tensor. The electronic permittivity is the mean of those eigenvalues in the static limit, and so needn't be the mean index squared. At 589 nm the three polarisations have indices of 0.83, 2.20 and 2.50, and coefficients 4πk/λ of 8.6, 0.12 and 0.96 per μm. The onsets that are given for single polarisations are for linear ones, which needn't be these. Where the polarisations differ much, a real film or powder can be far from their mean, depending on its grains' size and orientation.", "Sunlight (AM1.5G) offers 20.0 mA/cm² above the band gap of 1.79 eV, of which a film 500 nm thick on a mirror, with no reflection at its front, absorbs 12.5 by direct transitions. With only the radiative loss of a perfect absorber with that gap, a film's efficiency would be 17.0%. That is as uncertain as the absorption near the edge.", "The shift exceeds the gap that it corrects, so the strength of the absorption near the edge is uncertain. Where that absorption is strong, the index is uncertain too, even at long wavelengths. In a magnet one shift for all transitions is crude, and those within an ion's own shell, which colour many such crystals, are missing.", "The remaining notes are on the crystal's structure and ground state.", "The crystal's relaxation began in space group C2/m with 15 atoms in the primitive cell, and didn't keep that symmetry.", "The magnetic order is undecided, since the orders that were compared may have ended in different structures or states."]}, "run_times": {"this_property": ["HSE06 single point with band energies (30 atoms, 24 k-points, bands at 6 k-points, spin-polarised): 3.2 min on 16 vCPUs (Intel Xeon).", "PBEsol+U single point (30 atoms, 8 k-points, spin-polarised): 38 s on 4 vCPUs (Intel Xeon).", "PBEsol+U single point (30 atoms, 8 k-points, spin-polarised): 7 s on 16 vCPUs (Intel Xeon).", "PBEsol+U search for the lowest filling of the orbitals (30 atoms, 8 k-points, spin-polarised, light settings): 2.9 min on 4 vCPUs (Intel Xeon).", "HSE06 single point with band energies (30 atoms, 24 k-points, bands at 6 k-points, spin-polarised): 19 min on 16 vCPUs (Intel Xeon).", "r²SCAN+U single point with independent-particle optics, 2 runs (30 atoms, 112 k-points, spin-polarised): 4.1 min (1 k-point for the optics, 78 empty bands) and 39 min (126 empty bands, k·p interpolation between the k-points) on 16 vCPUs (Intel Xeon).", "Together these used 18 vCPU-hours."]}}